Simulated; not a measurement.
{"formula": "BaSeF6", "space_group": "R-3m", "property": "refractive index and optical absorption", "method": {"name": "r²SCAN by independent particles, moved to HSE06's gap, without excitons, local fields, phonons or spin–orbit coupling", "program": "our DFT code", "known_error": "In our tests on 54 crystals with direct gaps over 1.2 eV, it missed the refractive index measured below the gap by 3% on average, while Abbe numbers were about a quarter too high, and absorption near the edge was often only half the measured."}, "notes": ["The onsets rest on HSE06's gap, which is too narrow in such halides, and leave out excitons, which lower a real edge and so take back part of that error. In our tests on five, that gap lay from 1.5 eV under the measured edge of absorption to 0.3 above it.", "Coordinates of k are in the reciprocal axes of the conventional cell.", "The remaining notes are on the crystal's structure and ground state.", "The gap of a halide in r²SCAN is typically 25 to 35% too narrow, by our tests."], "structure": {"cell": {"a": 5.311, "c": 15.208}, "sites": [["Ba", "3a", 0, 0, 0], ["Se", "3b", 0, 0, 0.5], ["F", "18h", 0.1667, 0.8333, 0.4225]], "relaxed_in": "r²SCAN", "starting_structure": "a calculated one from the Alexandria database"}, "values": {"refractive_index_at_long_wavelengths": 1.69, "electronic_permittivity": 2.85, "refractive_index_at_589_nm": 1.72, "birefringence_at_long_wavelengths": 0.011, "birefringence_at_589_nm": 0.006, "abbe_number": 32, "onset_of_direct_absorption_at_1_per_μm_eV": 5.31, "onset_above_band_gap_eV": 0.11, "onset_of_direct_absorption_at_10_per_μm_eV": 5.35, "direct_absorption_at_589_nm_per_μm": 0, "efficiency_of_an_ideal_solar_cell_0.5_μm_thick_by_direct_absorption_percent": 0.0}, "ground_state": {"method": "r²SCAN", "program": "our DFT code", "energy_above_hull_meV_per_atom": 139, "magnetic_order": "none"}, "repeats": [{"of": "an absorption spectrum", "report": ["Optical spectrum by independent particles, in VASP with r²SCAN, on the structure that r²SCAN relaxed in our DFT code, without excitons, local fields, phonons or spin–orbit coupling. It takes from our DFT code what the highest bands add to ε₁. VASP's own direct gap at our DFT code's k-point is 4.36 eV, against 4.33 in our DFT code. VASP's spectrum is moved to the first run's gaps in HSE06, which weren't repeated here.", "It gives: Kane energy of the transition across the least direct gap, 1.15 eV; photon energy at which absorption reaches 1 per μm, 5.31 eV; height of the onset of absorption above the band gap, 0.11 eV; absorption coefficient at 589 nm, 0.00 per μm; spread of the onset of absorption between polarisations, 0.18 eV; refractive index at 589 nm, 1.72; birefringence at 589 nm, 0.008; electronic permittivity by independent particles, 2.87; Abbe number, 32.4; long-wave birefringence by independent particles, 0.012; limiting solar efficiency of a film 500 nm thick, 0.0%."]}], "notes_on_the_results": {"notes": ["Every transition is moved up by 0.98 eV, which makes the least direct gap 5.31 eV, as in HSE06. The band gap in HSE06 is 5.20 eV, and without phonons nothing is absorbed between the two.", "The transition across r²SCAN's least direct gap, at the zone-boundary point k = (0.5, 0, 0.5), is allowed: its Kane energy 2|p|²/m is 1.14 eV, as a mean over polarisations (1.7 across c and 0.01 along c).", "Some polarisation reaches 1 per μm at 5.31 eV, and at 5.50 eV all of them do, a spread of 0.18 eV. By axis, it is first reached at 5.31 eV across c and 5.50 eV along c.", "Up to 12 eV, the mean ε₂, smoothed by 0.1 eV, has peaks of 3.6 at 5.6 eV, 4.6 at 6.9 eV, 0.29 at 7.4 eV and 4.3 at 9.7 eV.", "The remaining notes are on the crystal's structure and ground state.", "Another structure of this formula, one from Alexandria in space group R-3m too but with its atoms arranged differently, lies 95 meV per atom below the crystal."]}, "run_times": {"this_property": ["Our DFT code, HSE06 single point with band energies (8 atoms, 50 k-points, bands at 3 k-points): 11 s on 16 vCPUs (AMD EPYC).", "Our DFT code, r²SCAN single point with independent-particle optics (8 atoms, 162 k-points, 81-point k-mesh for the optics, 66 bands, k·p interpolation between the k-points): 19 s on 4 vCPUs (AMD EPYC).", "Our DFT code, r²SCAN single point with independent-particle optics (8 atoms, 162 k-points, 1 k-point for the optics, 21 empty bands): 8 s on 4 vCPUs (AMD EPYC).", "Together these used 4.7 vCPU-minutes."]}}